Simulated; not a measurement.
{"formula": "FeNiPt", "space_group": "Cc", "property": "magnetic ground state among collinear orders", "method": {"name": "r²SCAN", "program": "dft", "known_error": "On metals of V to Ni other than oxides and halides in our tests, it told rightly whether a magnet has a net moment or is an antiferromagnet in 82 of 96, made strong magnets' net moments 14% too large on average, and gave moments to 13 of 22 that have no magnetic order. Its competing phases and elements may have used any of our builds. Put on one zero, their energies agreed within 0.13 meV per atom in nine of ten, but about one magnetic run in fifty ended in another state."}, "notes": ["The moments are spins alone, and a site's is that within a sphere whose radius is about 0.4 of its atom's shortest bond.", "The values with spin–orbit coupling rest on a further run, with no atom moved and the spins started along c. All the others leave it out.", "Moments that are too large can reverse the polarisation's sign, as they do in iron.", "r²SCAN puts the magnetic metals Cr, Fe and Co too low in energy beside many of their compounds, so one that has been made can seem unstable, most of all where that element is among its competing phases.", "In our tests r²SCAN made most magnetic metals' net moments too large, a few by over half. A weak moment can be several times too large, and even a large one may not be real."], "caution": "Some of these results are doubtful; see the notes after them.", "values": {"magnetic_order": "ferromagnetic", "kind_of_order_is_decided_in_this_method": true, "net_moment_μB_per_formula_unit": 4.16, "magnetisation_T": 1.26, "site_moments_μB": {"Fe": 3.25, "Ni": 0.74, "Pt": 0.36}, "spin_polarisation_at_fermi_level_percent": -57, "with_spin_orbit": {"sizes_of_spin_moments_μB": {"Fe": 3.25, "Ni": 0.75, "Pt": 0.37}, "net_spin_moment_μB_per_formula_unit": 4.18}, "without_it_on_the_same_k_points": {"sizes_of_spin_moments_μB": {"Fe": 3.26, "Ni": 0.77, "Pt": 0.38}, "net_spin_moment_μB_per_formula_unit": 4.21}, "list_of_orders": [{"order": "parallel spins", "energy_meV_per_magnetic_atom": 0}, {"order": "spins opposed in none of the Fe–Fe pairs at 2.76 Å and half at 3.54 Å", "energy_meV_per_magnetic_atom": 53}, {"order": "spins opposed in half of the Fe–Fe pairs at 2.76 Å and half at 3.54 Å", "energy_meV_per_magnetic_atom": 85}, {"order": "spins opposed in half of the Fe–Fe pairs at 2.76 Å and none at 3.54 Å", "energy_meV_per_magnetic_atom": 98}, {"order": "spins opposed in all of the Fe–Fe pairs at 2.76 Å and none at 3.54 Å", "energy_meV_per_magnetic_atom": 104}]}, "structure": {"cell": {"a": 7.785, "b": 4.572, "c": 5.207, "beta": 123.77}, "sites": [["Fe", "4a", 0, 0.0996, 0], ["Ni", "4a", 0.172, 0.4046, 0.4979], ["Pt", "4a", 0.3363, 0.0979, 0.9954]], "relaxed_in": "r²SCAN", "starting_structure": "a calculated one from the Alexandria database"}, "ground_state": {"method": "r²SCAN", "program": "dft", "energy_above_hull_meV_per_atom": 81}, "notes_on_the_results": {"notes": ["By their coarse meshes of k-points, the list's energies can be several meV off.", "The polarisation is averaged over about 0.1 eV, and is negative since it favours the minority spin.", "This is the lowest state found from 12 collinear starts. The list's distances and energies, per Fe or Ni atom, are from rougher runs with fewer k-points, on the structure relaxed from parallel spins. With the two compared states relaxed and with the full k-points, the best other state of short period (spins opposed in half of the pairs at 2.76 Å and half at 3.54 Å) lies 73 meV per Fe or Ni atom higher. An order that turns over less often, as with two layers up and two down, or unevenly, as with one spin in four, lies closer to parallel spins, at +53 meV per Fe or Ni atom in the rougher runs, but isn't counted as the best other state. The list leaves out further states, from +106 up."]}}